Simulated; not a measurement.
{"formula": "LiAg3O2", "space_group": "Ibam", "property": "Seebeck coefficient against doping and temperature", "of": {"carriers": "holes"}, "method": {"name": "Boltzmann equation at a constant relaxation time, on r²SCAN's bands with spin–orbit coupling", "program": "The DFT code and BoltzTraP2 26.3.1", "known_error": "In our only tests with gaps over 1 eV in r²SCAN, on three oxides and TiCoSb, whose gaps reach 2.2 eV, it fell short of all 14 measured coefficients, typically by a third."}, "notes": ["BoltzTraP2 interpolated the bands from 134 k-points that symmetry leaves distinct, and misses further points near the edges by about 1 meV.", "Each mass is that of one parabolic band with as many holes and the same conductivity or Seebeck coefficient. Those are of the holes alone, and count the undoped crystal's own among them.", "The values without an axis are for grains of all orientations side by side.", "While one sign of carrier conducts, the coefficient depends on how the relaxation time changes with energy, and not on its length. The second set of values has scattering in proportion to the density of states, which in doped crystals missed measurements by more, nearly always falling short, and sometimes had the wrong sign.", "Doping only moves the Fermi level in the static crystal's bands, which is crude at 10²¹ per cm³. Phonon drag and polarons are left out, and whether the crystal can be so doped or so heated isn't calculated.", "The remaining notes are on the crystal's structure and ground state.", "r²SCAN puts Cu's and Ag's filled d levels too high, so such a compound's gap is typically 0.8 to 1.5 eV too narrow, and can close."], "caution": "Some of these results are doubtful; see the notes after them.", "structure": {"cell": {"a": 5.963, "b": 9.948, "c": 5.657}, "sites": [["Li", "4a", 0, 0, 0.25], ["Ag", "4d", 0.5, 0, 0], ["Ag", "8e", 0.25, 0.25, 0.25], ["O", "8j", 0.1808, 0.0959, 0]], "relaxed_in": "r²SCAN", "starting_structure": "a measured one from the Crystallography Open Database"}, "values": {"net_doping_per_cm3": [1e+18, 1e+19, 1e+20, 1e+21], "seebeck_coefficient_microvolt_per_K": {"300 K": [481, 288, 129, 70], "600 K": [632, 436, 254, 130], "900 K": [504, 528, 339, 176]}, "seebeck_coefficient_with_scattering_by_density_of_states_microvolt_per_K": {"300 K": [412, 219, 52, -36], "600 K": [523, 326, 138, -2], "900 K": [340, 402, 212, 49]}, "seebeck_coefficient_by_axis_microvolt_per_K": {"a": {"300 K": [478, 284, 121, 33], "600 K": [606, 410, 225, 92], "900 K": [399, 496, 308, 150]}, "b": {"300 K": [508, 316, 177, 75], "600 K": [666, 470, 282, 108], "900 K": [178, 518, 332, 144]}, "c": {"300 K": [480, 286, 126, 82], "600 K": [638, 441, 261, 146], "900 K": [627, 542, 351, 189]}}, "conductivity_over_relaxation_time_1e18_per_ohm_m_s": {"300 K": [0.039, 0.38, 3.2, 16], "600 K": [0.023, 0.23, 2.1, 13], "900 K": [0.019, 0.15, 1.4, 11]}, "conductivity_over_relaxation_time_by_axis_1e18_per_ohm_m_s": {"a": {"300 K": [0.035, 0.34, 2.9, 11], "600 K": [0.019, 0.19, 1.7, 8.3], "900 K": [0.015, 0.11, 1.0, 6.7]}, "b": {"300 K": [0.0087, 0.087, 0.85, 8.3], "600 K": [0.0073, 0.073, 0.7, 5.5], "900 K": [0.0086, 0.051, 0.49, 3.9]}, "c": {"300 K": [0.073, 0.71, 6.0, 28], "600 K": [0.044, 0.43, 3.9, 26], "900 K": [0.035, 0.29, 2.8, 23]}}, "undoped_seebeck_coefficient_microvolt_per_K": {"600 K": -11, "900 K": -142}, "undoped_seebeck_coefficient_with_scattering_by_density_of_states_microvolt_per_K": {"600 K": -38, "900 K": -266}, "undoped_seebeck_coefficient_by_axis_microvolt_per_K": {"a": {"600 K": -150, "900 K": -280}, "b": {"600 K": -584, "900 K": -495}, "c": {"600 K": 385, "900 K": 178}}, "undoped_conductivity_over_relaxation_time_1e18_per_ohm_m_s": {"600 K": 0.00028, "900 K": 0.014}, "undoped_conductivity_over_relaxation_time_by_axis_1e18_per_ohm_m_s": {"a": {"600 K": 0.00026, "900 K": 0.012}, "b": {"600 K": 0.0002, "900 K": 0.011}, "c": {"600 K": 0.00037, "900 K": 0.018}}, "undoped_carriers_of_each_sign_per_cm3": {"600 K": 5700000000000000.0, "900 K": 3.5e+17}, "fermi_level_below_the_valence_band_top_eV": {"300 K": [-0.08, -0.02, 0.07, 0.19], "600 K": [-0.24, -0.12, 0.0, 0.16], "900 K": [-0.44, -0.27, -0.09, 0.11]}, "conductivity_mass_in_electron_masses": {"300 K": [0.73, 0.74, 0.88, 1.8], "600 K": [1.2, 1.2, 1.3, 2.1], "900 K": [1.9, 1.9, 2.0, 2.5]}, "seebeck_mass_in_electron_masses": {"300 K": [0.91, 0.92, 1.1, 2.4], "600 K": [1.5, 1.5, 1.6, 2.5], "900 K": [2.1, 2.1, 2.1, 2.6]}, "highest_power_factor_over_relaxation_time_1e10_W_per_m_K2_s": {"300 K": 7.8, "600 K": 22, "900 K": 35}, "doping_at_that_power_factor_per_cm3": {"300 K": 8e+20, "600 K": 1e+21, "900 K": 1e+21}, "seebeck_coefficient_at_that_power_factor_microvolt_per_K": {"300 K": 75, "600 K": 130, "900 K": 176}, "with_a_coefficient_of_at_least_100_microvolt_per_K": {"highest_power_factor_over_relaxation_time_1e10_W_per_m_K2_s": {"300 K": 6.2}, "doping_at_that_power_factor_per_cm3": {"300 K": 2e+20}, "seebeck_coefficient_at_that_power_factor_microvolt_per_K": {"300 K": 100}}, "gap_of_these_bands_eV": 1.01}, "ground_state": {"method": "r²SCAN", "program": "dft", "energy_above_hull_meV_per_atom": 0, "magnetic_order": "none"}, "notes_on_the_results": {"notes": ["The undoped crystal's own electrons and holes change the coefficient by 10 μV/K or more up to 10¹⁸ per cm³ at 900 K, and the second set's often at heavier doping and lower temperature too. Those values hang on the gap, and on giving electrons and holes the same relaxation time. r²SCAN usually makes a gap too narrow. HSE06 gives these bands a gap of 1.83 eV.", "The bands have a gap of 1.01 eV, against a gap of 1.02 eV without spin–orbit coupling.", "Within 0.3 eV of their top, the valence bands have maxima at Γ (one valley), at the zone-boundary point k = (0.5, 0.5, 0) (2 valleys, 0.14 eV lower) and at Γ (one valley, 0.27 eV lower). Here k is in the reciprocal axes of the conventional cell. Valleys with a barrier of under 15 meV between them count as one.", "The undoped values hang on the gap, and the coefficient above all on the assumption that electrons and holes have the same relaxation time. At 600 K they hold only for a perfect crystal, since a real one's defects can outnumber so few carriers. At 300 K the gap is too wide for the sums to give them.", "The highest power factor is sought among the dopings of 10¹⁷ to 10²¹ per cm³ that give the coefficient the carriers' own sign, and leave the Fermi level within 0.5 eV of the gap. At 600 and 900 K it is still rising at one of those limits. At 300 K its coefficient is under 100 μV/K in size, so the carriers' own conduction of heat would leave a poor thermoelectric."]}, "run_times": {"this_property": ["r²SCAN+SOC single point with band energies, 3 runs (12 atoms, 72 k-points): from 11 s (bands at 48 k-points) to 12 s (bands at 41 k-points) on 16 vCPUs (AMD EPYC), summing to 35 s.", "BoltzTraP2, band interpolation and Boltzmann transport (12 atoms, 7 bands, 134 irreducible k-points): 3 s on 4 vCPUs (AMD EPYC).", "BoltzTraP2, band interpolation and search for valleys (12 atoms, 7 bands, 134 irreducible k-points): 2 s on 4 vCPUs (AMD EPYC).", "Together these used 9.7 vCPU-minutes."]}}